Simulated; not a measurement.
{"material": "amorphous SiO₂/largely crystalline HfO₂ with an oxide layer of Th, at 3.6×10¹⁴ cations/cm²", "family": "thinner and thicker dipole layers between amorphous silica and largely crystalline hafnia", "design": {"dopant": "Th", "codopant": null, "share": 50, "cations": 4}, "added_cations_1e14_per_cm2": {"Th": 3.63}, "method": "Learned potentials made this structure. NEP89 quenched the two films, and PET-MAD relaxed them, and then, with every mass set to 25 u, melted the middle of the stack at 5000 K, held it at 3200 K for 4.5 ps, cooled it to 1400 K in 9 ps and then to 100 K, and relaxed it. r²SCAN at 500 eV (PAW, Γ point, dipole correction) then relaxed it for up to 12 steps, towards 0.12 eV/Å. Atoms tagged 0 stayed where the potentials put them, and those tagged 2 moved as one body. The undoped stacks' and crystalline oxides' values were calculated beforehand in the DFT code, with the same PAW files. A threshold shift is the vacuum step of a blank, which is the same stack with a layer of HfO₂, less this stack's. The blank's layer has as many cations as this one. What HSE06 adds to the blank is taken from a blank with eight. No cell was tested for whether bonds still join the silica to the hafnia.", "check_against_measurements": "At this dose the method failed its check. With La, Al and Y, mean shifts from the blank were 0.165 V off, where predicting no shift gives 0.166, though the three came out in the measured order. From the stack with no layer, which wasn't the check's zero, they were 0.05 V off. The measured values were interpolated or scaled from other doses, and the other elements and quantities are unchecked at this one. No measured shift was compared for Th.", "limits": "There is no silicon channel, gate metal or fixed charge, and the layer was put at the interface by hand. The potentials have no explicit long-range electrostatics. PET-MAD's energies favour large dipoles more than r²SCAN's do, so it probably exaggerates differences between layers. The slab's free faces can set its gap. The melt's height is fixed by an assumed volume for each oxide, which the added thickness mostly repeats.", "note": "This is one small glass. Its step scatters from glass to glass by 0.6 to 1.2 V, depending on the layer, so only the mean of many is a prediction. A state's shares are as the DFT code divides it among the atoms, and another division would give other shares.", "zero_of_the_shifts": "The blank only adds HfO₂ to HfO₂, which should shift nothing, yet its vacuum step lies 0.21 ± 0.05 V from that of the stack with no layer, for an unknown cause. So the zero of these shifts is unsure by about that much, and those from the blank were mostly more negative than the measured ones.", "threshold_shift_of_all_cells_V": {"mean": -0.391, "standard_error": 0.071, "cells": 128, "mean_from_the_stack_with_no_layer": -0.178}, "r2SCAN": {"vacuum_step_hafnia_less_silica_eV": -0.292, "slab_gap_eV": 3.546, "highest_filled_state_shares": {"O": 0.96, "Si": 0.0, "Hf": 0.04, "Th": 0.0}, "lowest_empty_state_shares": {"O": 0.39, "Si": 0.16, "Hf": 0.01, "Th": 0.44}, "threshold_shift_V": -1.546, "largest_force_left_eV_per_angstrom": 0.079, "dopants": {"Th": {"effective_coordination_number": 5.83, "oxygen_bond_angstrom": 2.364, "share_of_its_oxygens_on_Si": 0.52, "share_of_its_oxygens_on_Hf": 0.6}}, "Si_O_Si_bridges": 41, "oxygens_on_one_Si": 13, "O_O_bonds": 0}, "structure_from_the_learned_potentials": {"cell_angstrom": [10.5, 10.5, 28.0], "elements": "O Si Si O O Si Si O O Si O O O O O O Si Si O O O O O Si O O O O O Si O O Si Si Si O O O O O Si O Si O O Si O Si O O O O O O Si Si Si O Si O Si O O O O O Si Si Si O O O O O O O Hf O O Hf Hf O Hf O Hf O O Hf O O O Hf O O Hf O Hf O O Hf O O O O Hf O O O Hf Hf O O O Hf O Hf O Hf O O O Hf O Hf O Hf O O O Hf O O Hf O O Hf O Hf O O O Hf O O Th O O O O O Th Th O O O Th", "tags": "011101101001001000001100111100000101100011010011010001100011010011011000122121121211212112122221111211222212211222212111211221121211122122112122111111111111", "positions_angstrom": [[3.617, 1.126, 7.342], [1.592, 1.119, 10.578], [6.756, 7.298, 13.551], [8.322, 5.093, 10.759], [2.63, 7.328, 5.515], [5.821, 2.644, 11.668], [1.124, 1.913, 13.519], [6.095, 4.151, 5.752], [7.153, 2.609, 12.643], [1.507, 3.139, 6.138], [9.418, 0.23, 5.969], [1.934, 10.222, 11.38], [2.141, 4.634, 5.899], [0.182, 6.115, 5.961], [10.256, 8.512, 11.687], [10.441, 2.784, 5.806], [6.279, 2.517, 5.943], [1.749, 6.162, 6.291], [7.219, 9.412, 6.821], [8.988, 1.961, 7.892], [0.285, 3.274, 13.761], [2.961, 3.686, 16.029], [2.459, 2.173, 5.242], [8.832, 9.543, 6.922], [5.049, 1.269, 11.982], [5.413, 6.409, 10.94], [7.014, 7.372, 15.136], [0.033, 4.19, 9.992], [9.32, 8.074, 6.526], [2.61, 7.685, 8.611], [4.846, 8.746, 6.282], [6.202, 2.205, 7.542], [6.778, 5.261, 6.743], [1.33, 8.696, 11.346], [9.443, 6.507, 6.897], [0.59, 0.861, 9.375], [5.636, 6.039, 13.464], [1.699, 2.822, 7.733], [9.465, 6.393, 8.529], [7.808, 2.2, 5.491], [1.902, 6.523, 13.187], [4.92, 3.958, 11.994], [3.26, 8.761, 6.059], [4.382, 8.817, 10.814], [5.09, 1.649, 5.226], [9.194, 1.832, 6.267], [2.921, 1.704, 9.888], [4.767, 5.536, 12.154], [9.324, 9.931, 8.42], [9.927, 8.212, 14.353], [3.969, 6.852, 8.925], [2.619, 8.9, 7.536], [6.53, 4.688, 8.243], [2.17, 8.088, 12.641], [9.728, 7.526, 12.934], [3.077, 2.262, 8.369], [6.088, 8.315, 7.188], [6.265, 6.781, 6.698], [9.44, 5.265, 9.674], [1.027, 2.033, 11.798], [3.602, 1.123, 5.711], [6.192, 2.824, 10.092], [8.343, 5.433, 6.398], [1.749, 6.509, 7.899], [1.74, 8.062, 9.935], [8.171, 7.065, 12.749], [5.746, 3.326, 8.62], [9.486, 0.945, 9.082], [5.008, 7.639, 9.932], [5.972, 8.356, 8.821], [3.092, 10.142, 5.208], [4.138, 3.494, 8.469], [8.908, 1.53, 10.477], [0.322, 7.972, 20.768], [0.371, 9.723, 22.723], [4.373, 8.115, 15.786], [1.737, 9.721, 21.248], [2.013, 6.334, 14.775], [4.75, 9.79, 17.642], [6.986, 2.714, 21.266], [8.638, 8.567, 18.858], [5.574, 0.969, 20.778], [6.863, 1.709, 14.825], [7.66, 10.257, 14.835], [9.577, 4.465, 22.358], [9.676, 7.089, 17.824], [8.43, 9.719, 22.788], [9.686, 3.648, 16.409], [6.194, 5.381, 16.649], [8.097, 4.464, 20.98], [2.643, 1.625, 13.973], [6.986, 6.215, 21.266], [3.172, 9.719, 22.782], [8.431, 6.219, 22.788], [1.736, 2.72, 21.245], [7.082, 9.859, 19.219], [2.841, 9.014, 17.34], [0.21, 0.648, 13.936], [5.954, 8.633, 13.149], [6.989, 9.716, 21.262], [8.272, 4.351, 17.556], [4.908, 0.221, 14.826], [5.616, 2.715, 22.739], [5.57, 4.464, 20.78], [1.736, 6.221, 21.248], [2.852, 7.972, 20.964], [6.596, 0.888, 16.77], [8.1, 7.966, 20.975], [9.576, 7.967, 22.358], [2.684, 3.794, 17.985], [7.163, 6.29, 19.034], [5.571, 7.96, 20.779], [8.43, 2.714, 22.792], [9.578, 0.968, 22.357], [5.616, 6.213, 22.739], [3.741, 1.797, 15.772], [0.32, 4.47, 20.767], [5.717, 0.912, 18.578], [7.6, 8.437, 17.16], [6.678, 2.666, 19.121], [0.373, 2.72, 22.724], [7.997, 6.353, 16.76], [4.135, 2.128, 17.832], [4.319, 4.468, 22.36], [5.615, 9.717, 22.729], [0.711, 6.64, 16.506], [2.587, 6.896, 17.389], [2.854, 0.969, 20.962], [9.79, 10.007, 18.211], [4.319, 7.968, 22.36], [1.654, 2.548, 19.131], [4.275, 4.946, 18.225], [0.878, 0.811, 18.452], [2.85, 4.473, 20.964], [0.372, 6.219, 22.725], [6.072, 9.344, 16.012], [0.325, 0.974, 20.766], [4.32, 0.967, 22.359], [1.964, 9.669, 19.05], [0.911, 4.688, 17.304], [8.103, 0.967, 20.972], [6.282, 4.561, 18.575], [3.173, 2.72, 22.775], [3.173, 6.222, 22.779], [4.212, 9.933, 12.747], [2.222, 0.473, 16.796], [10.355, 1.802, 16.979], [9.536, 5.634, 15.623], [3.17, 5.753, 12.495], [1.037, 8.664, 16.362], [4.195, 5.87, 15.908], [9.816, 10.118, 15.64], [0.336, 6.259, 12.723], [8.479, 2.7, 15.114], [5.313, 2.864, 15.147], [9.301, 3.231, 11.887]]}, "structure_after_r2SCAN": {"cell_angstrom": [10.5, 10.5, 28.0], "elements": "O Si Si O O Si Si O O Si O O O O O O Si Si O O O O O Si O O O O O Si O O Si Si Si O O O O O Si O Si O O Si O Si O O O O O O Si Si Si O Si O Si O O O O O Si Si Si O O O O O O O Hf O O Hf Hf O Hf O Hf O O Hf O O O Hf O O Hf O Hf O O Hf O O O O Hf O O O Hf Hf O O O Hf O Hf O Hf O O O Hf O Hf O Hf O O O Hf O O Hf O O Hf O Hf O O O Hf O O Th O O O O O Th Th O O O Th", "tags": "011101101001001000001100111100000101100011010011010001100011010011011000122121121211212112122221111211222212211222212111211221121211122122112122111111111111", "positions_angstrom": [[3.617, 1.126, 7.342], [1.63, 1.17, 10.571], [6.924, 7.362, 13.292], [8.39, 4.994, 10.758], [2.63, 7.328, 5.515], [5.866, 2.566, 11.572], [1.438, 1.974, 13.473], [6.095, 4.151, 5.752], [7.228, 2.488, 12.472], [1.507, 3.139, 6.138], [9.418, 0.23, 5.969], [1.987, 10.288, 11.368], [2.141, 4.634, 5.899], [0.182, 6.115, 5.961], [10.343, 8.571, 11.66], [10.441, 2.784, 5.806], [6.279, 2.517, 5.943], [1.749, 6.162, 6.291], [7.219, 9.412, 6.821], [8.988, 1.961, 7.892], [0.805, 3.372, 13.955], [3.421, 3.884, 15.752], [2.459, 2.173, 5.242], [8.832, 9.543, 6.922], [5.048, 1.215, 11.786], [5.609, 6.343, 10.747], [7.144, 7.467, 14.885], [0.152, 4.234, 9.982], [9.32, 8.074, 6.526], [2.61, 7.685, 8.611], [4.846, 8.746, 6.282], [6.202, 2.205, 7.542], [6.778, 5.261, 6.743], [1.408, 8.769, 11.308], [9.443, 6.507, 6.897], [0.619, 0.872, 9.379], [5.767, 6.117, 13.243], [1.699, 2.822, 7.733], [9.465, 6.393, 8.529], [7.808, 2.2, 5.491], [2.109, 6.52, 12.948], [5.045, 3.927, 11.949], [3.26, 8.761, 6.059], [4.362, 8.722, 10.834], [5.09, 1.649, 5.226], [9.194, 1.832, 6.267], [2.959, 1.711, 9.871], [4.916, 5.513, 11.952], [9.324, 9.931, 8.42], [10.091, 8.145, 14.283], [3.969, 6.852, 8.925], [2.619, 8.9, 7.536], [6.53, 4.688, 8.243], [2.276, 8.128, 12.556], [9.902, 7.496, 12.843], [3.077, 2.262, 8.369], [6.088, 8.315, 7.188], [6.265, 6.781, 6.698], [9.507, 5.247, 9.675], [1.165, 2.168, 11.772], [3.602, 1.123, 5.711], [6.259, 2.789, 10.028], [8.343, 5.433, 6.398], [1.749, 6.509, 7.899], [1.734, 8.106, 9.898], [8.363, 7.002, 12.603], [5.746, 3.326, 8.62], [9.509, 0.949, 9.09], [5.032, 7.618, 9.905], [5.972, 8.356, 8.821], [3.092, 10.142, 5.208], [4.138, 3.494, 8.469], [8.987, 1.55, 10.496], [0.835, 8.14, 20.383], [0.884, 9.892, 22.338], [4.627, 8.418, 15.314], [2.249, 9.89, 20.863], [2.397, 6.334, 14.504], [5.222, 9.94, 17.301], [7.498, 2.883, 20.882], [9.051, 8.628, 18.503], [6.087, 1.138, 20.393], [7.227, 1.853, 14.571], [7.993, 10.375, 14.455], [10.09, 4.634, 21.974], [10.117, 7.215, 17.427], [8.942, 9.888, 22.403], [10.212, 3.735, 15.906], [6.652, 5.494, 16.307], [8.61, 4.633, 20.595], [2.977, 1.609, 13.775], [7.498, 6.384, 20.881], [3.685, 9.888, 22.397], [8.944, 6.387, 22.403], [2.249, 2.889, 20.86], [7.558, 9.981, 18.831], [3.267, 9.204, 16.964], [0.468, 0.731, 13.79], [6.228, 8.715, 12.831], [7.501, 9.885, 20.877], [8.739, 4.458, 17.075], [5.361, 0.454, 14.577], [6.128, 2.883, 22.354], [6.083, 4.633, 20.395], [2.248, 6.39, 20.863], [3.364, 8.14, 20.579], [7.175, 1.027, 16.488], [8.613, 8.135, 20.59], [10.088, 8.136, 21.973], [3.127, 4.02, 17.7], [7.71, 6.475, 18.619], [6.084, 8.129, 20.394], [8.943, 2.883, 22.407], [10.09, 1.137, 21.972], [6.129, 6.382, 22.354], [4.144, 1.993, 15.516], [0.833, 4.639, 20.382], [6.202, 1.073, 18.24], [8.163, 8.643, 16.688], [7.19, 2.819, 18.749], [0.885, 2.889, 22.339], [8.474, 6.449, 16.338], [4.627, 2.289, 17.524], [4.831, 4.637, 21.975], [6.128, 9.886, 22.344], [1.156, 6.769, 16.185], [3.043, 7.053, 17.072], [3.367, 1.138, 20.577], [10.255, 10.073, 17.918], [4.832, 8.136, 21.975], [2.136, 2.692, 18.752], [4.771, 5.118, 17.884], [1.294, 0.97, 18.115], [3.362, 4.642, 20.579], [0.884, 6.387, 22.34], [6.483, 9.492, 15.674], [0.838, 1.143, 20.381], [4.833, 1.136, 21.974], [2.412, 9.846, 18.69], [1.336, 4.81, 16.958], [8.615, 1.136, 20.587], [6.802, 4.707, 18.199], [3.686, 2.889, 22.39], [3.686, 6.39, 22.394], [4.344, 9.917, 12.756], [2.68, 0.671, 16.497], [10.695, 1.882, 16.618], [10.006, 5.738, 15.232], [3.312, 5.797, 12.124], [1.502, 8.812, 15.972], [4.653, 6.066, 15.635], [10.055, 10.126, 15.472], [0.523, 6.256, 12.555], [8.848, 2.986, 14.471], [5.736, 3.043, 14.908], [9.4, 3.213, 11.965]]}, "run_times": ["melt and quench of 2 cells with the learned potential PET-MAD, 64 runs (156 atoms): 2,173 to 4,870 s each on 4 vCPUs (AMD EPYC, Intel Xeon).", "r²SCAN relaxation, 128 runs (156 atoms): 116 to 802 s each on 16 vCPUs (AMD EPYC, Intel Xeon).", "HSE06 single point, 4 runs (156 atoms): 356 to 681 s each on 16 vCPUs (AMD EPYC, Intel Xeon)."]}